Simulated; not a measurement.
{"formula": "Rb4Nd3ErO8", "space_group": "R-3m", "property": "refractive index and optical absorption", "method": {"name": "r²SCAN by independent particles, moved to HSE06's gap, without excitons, local fields, phonons or spin–orbit coupling", "program": "our DFT code", "known_error": "We have no test with 4f electrons held in the core, and in our tests on 54 other crystals with direct gaps over 1.2 eV, it missed the refractive index measured below the gap by 3% on average."}, "notes": ["The 4f electrons of Nd and Er are held in the core, so every transition from or to them is missing, and the real crystal can absorb light below these onsets.", "The remaining notes are on the crystal's structure and ground state.", "Nd and Er are calculated as trivalent, with their 4f electrons held in the core, so those moments and levels are left out. Their PAW files are pslibrary's, regenerated with an added f projector that was set by agreement with VASP.", "The gap in r²SCAN is usually too narrow, but the 4f levels that are left out, above all Pr's and Tb's, can really lie inside a wide gap, and make the real one narrower still."], "values": {"refractive_index_at_long_wavelengths": 1.85, "electronic_permittivity": 3.42, "refractive_index_at_589_nm": 1.88, "refractive_index_at_589_nm_by_polarisation": {"across c": 1.91, "along c": 1.83}, "birefringence_at_long_wavelengths": 0.077, "birefringence_at_589_nm": 0.083, "abbe_number": 37, "onset_of_direct_absorption_at_1_per_μm_eV": 4.91, "onset_above_band_gap_eV": 0.09, "onset_of_direct_absorption_at_10_per_μm_eV": 5.34, "direct_absorption_at_589_nm_per_μm": 0, "efficiency_of_an_ideal_solar_cell_0.5_μm_thick_by_direct_absorption_percent": 0.0}, "structure": {"cell": {"a": 7.189, "c": 19.635}, "sites": [["Rb", "3a", 0, 0, 0], ["Rb", "9e", 0.5, 0, 0], ["Nd", "9d", 0.5, 0, 0.5], ["Er", "3b", 0, 0, 0.5], ["O", "6c", 0, 0, 0.2278], ["O", "18h", 0.1606, 0.8394, 0.5597]], "relaxed_in": "r²SCAN", "starting_structure": "a calculated one from the Alexandria database"}, "ground_state": {"method": "r²SCAN", "program": "our DFT code", "energy_above_hull_meV_per_atom": 11, "magnetic_order_without_4f_moments": "none"}, "notes_on_the_results": {"notes": ["Every transition is moved up by 0.99 eV, which makes the least direct gap 4.81 eV, as in HSE06. That is also its band gap. The calculated cell is nearly 4 copies of a smaller one, whose bands it folds together, so the least direct gap here may be an indirect gap of that smaller cell.", "The transition across r²SCAN's least direct gap, at Γ in this cell's folded zone, is weak: its Kane energy 2|p|²/m is 0.30 eV, as a mean over polarisations (0.44 across c and 0.03 along c). Several states lie at each end, and the Kane energy is summed over those at one end. The first transition at that point whose mean Kane energy is 1 eV or more lies 0.15 eV higher.", "The polarisations' onsets lie close together: their spread, from where one reaches 1 per μm to where all do, is 0.03 eV.", "Up to 12 eV, the mean ε₂, smoothed by 0.1 eV, has peaks of 2.7 at 7.4 eV, 4.7 at 9.7 eV and 3.5 at 11.2 eV.", "The onsets share the error of HSE06's gap. In our tests on crystals other than halides to which it gave 4 to 6 eV, HSE06 missed 14 measured band gaps by 0.4 eV on average, nearly always too narrow, and 28 edges of absorption by as much, either way."]}, "run_times": {"this_property": ["Our DFT code, HSE06 single point with band energies (16 atoms, 25 k-points, bands at 3 k-points): 54 s on 16 vCPUs (AMD EPYC).", "Our DFT code, r²SCAN single point with independent-particle optics, 2 runs (16 atoms, 4×4×4 k-mesh): 9 s (1 k-point for the optics, 52 empty bands) and 4.9 min (78 empty bands, k·p interpolation between the k-points) on 4 vCPUs (AMD EPYC).", "Together these used 35 vCPU-minutes."]}}